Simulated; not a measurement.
{"formula": "K3CePa2Te6", "space_group": "C2/m", "property": "magnetic ground state among collinear orders", "method": {"name": "r²SCAN+rVV10", "program": "dft", "known_error": "On compounds of Ce, Yb and the actinides in our tests, it told rightly whether a magnet has a net moment or is an antiferromagnet in 29 of 41, and gave moments to 30 of 43 that have no magnetic order. Its competing phases and elements may have used any of our builds. Put on one zero, their energies agreed within 0.13 meV per atom in nine of ten, but about one magnetic run in fifty ended in another state."}, "notes": ["The moments are spins alone, and a site's is that within a sphere whose radius is about 0.4 of its atom's shortest bond.", "A label such as Te2 counts that element's sites, in the structure's order.", "The values with spin–orbit coupling rest on a further run, with no atom moved and the spins started along c. All the others leave it out. A small change in Ce's spin doesn't show that the coupling matters little.", "The polarisation is averaged over about 0.1 eV.", "Few compounds of Pa have been made, so a missing competing phase is likelier than usual.", "r²SCAN leaves the 4f electron of trivalent Ce at the Fermi level, which can make an insulator a metal. A partly filled 4f shell has several states in r²SCAN, and a calculation can end in one that is up to 0.1 eV per atom above the lowest.", "A partly filled 5f shell has several states in r²SCAN, and a calculation can end in one that is up to 0.1 eV per atom above the lowest, with another gap and another ranking of the magnetic orders. In our tests, r²SCAN's volumes for metals with moments on uranium, plutonium or americium ran from 6% too small to 15% too large.", "The fillings of the 5f orbitals in these states weren't compared, so some of the difference between them may not be a coupling of the spins.", "r²SCAN+rVV10 can give a metal moments that are too large, or that the real one lacks, and can choose the wrong order.", "The moment on Ce is the spin alone, without the orbital moment, which opposes the spin and is usually larger."], "caution": "Some of these results are doubtful; see the notes after them.", "structure": {"cell": {"a": 7.887, "b": 13.503, "c": 8.6, "beta": 107.34}, "sites": [["K", "2a", 0, 0, 0], ["K", "4g", 0, 0.3352, 0], ["Ce", "2d", 0, 0.5, 0.5], ["Pa", "4h", 0, 0.1659, 0.5], ["Te", "4i", 0.2352, 0, 0.7205], ["Te", "8j", 0.2438, 0.3302, 0.7197]], "relaxed_in": "r²SCAN+rVV10", "starting_structure": "a calculated one from the Alexandria database"}, "values": {"magnetic_order": "ferromagnetic", "kind_of_order_is_decided_in_this_method": true, "net_moment_μB_per_formula_unit": 5.0, "magnetisation_T": 0.13, "site_moments_μB": {"Ce": 1.21, "Pa": 1.49, "Te2": -0.03}, "spin_polarisation_at_fermi_level_percent": 97, "with_spin_orbit": {"sizes_of_spin_moments_μB": {"Ce": 1.21, "Pa": 1.36}, "net_spin_moment_μB_per_formula_unit": 4.81}, "without_it_on_the_same_k_points": {"sizes_of_spin_moments_μB": {"Ce": 1.21, "Pa": 1.49}, "net_spin_moment_μB_per_formula_unit": 5.0}, "list_of_orders": [{"order": "spins opposed in none of the Pa–Pa pairs at 4.47 Å, all of the Ce–Ce pairs at 8.59 Å and none of the Ce–Pa pairs at 4.51 Å", "energy_meV_per_magnetic_atom": -21}, {"order": "spins opposed in all of the Pa–Pa pairs at 4.47 Å, all of the Ce–Ce pairs at 8.59 Å and none of the Ce–Pa pairs at 4.51 Å", "energy_meV_per_magnetic_atom": -3.1}, {"order": "spins opposed in all of the Pa–Pa pairs at 4.47 Å, none of the Ce–Ce pairs at 8.59 Å and none of the Ce–Pa pairs at 4.51 Å", "energy_meV_per_magnetic_atom": -2.8}, {"order": "parallel spins", "energy_meV_per_magnetic_atom": 0}, {"order": "Ce opposed to Pa (spins opposed in none of the Pa–Pa pairs at 4.47 Å, none of the Ce–Ce pairs at 8.59 Å and all of the Ce–Pa pairs at 4.51 Å) (0.9 μB on Ce)", "energy_meV_per_magnetic_atom": 7.9}]}, "ground_state": {"method": "r²SCAN+rVV10", "program": "dft", "energy_above_hull_meV_per_atom": 19}, "notes_on_the_results": {"notes": ["By their coarse meshes of k-points, the list's energies can be several meV off.", "The moments on protactinium are the spins alone, without the orbital moment, which opposes the spin and is usually as large or larger. The real moments on protactinium, and their order, may be quite different, and in many such metals they vanish.", "This is the lowest state found from 15 collinear starts. The list's distances and energies, per Ce or Pa atom, are from rougher runs with fewer k-points, on the structure relaxed from parallel spins. With the two compared states relaxed and with the full k-points, the best other state lies 20 meV per Ce or Pa atom higher. The list leaves out further states, from +10.5 up.", "The list's differences are far larger than the final runs', so its states probably have other fillings of the orbitals, and those differences aren't couplings of the spins.", "The minority spin has a gap of 1.97 eV, with the Fermi level within 0.05 eV of its upper edge. DFT can miss strong correlation in the 5f bands of protactinium, so the real states at the Fermi level may be quite different."]}}